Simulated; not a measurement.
{"formula": "Na2SnSi2O7", "space_group": "P-1", "property": "Mössbauer parameters", "of": {"nucleus": "119Sn"}, "method": {"name": "r²SCAN", "program": "dft", "known_error": "In our tests its isomer shifts missed 27 measured ones by 0.12 mm/s on average, and its splittings were typically a quarter off, and too large for tin(II)."}, "notes": ["The parameters are for atoms at rest. Velocities are for the γ ray of 23.87 keV. The splitting has the sign of eQVzz, for the excited level's tabulated quadrupole moment Q of −132 mb (Stone, IAEA, INDC(NDS)-0833, 2021).", "The isomer shift is against CaSnO₃ or SnO₂, from the density at the nucleus by a straight line that is fitted to the measured shifts of 27 sites. How well it ranks similar crystals hasn't been tested.", "Spin–orbit coupling is left out, which can move the gradients at and beside Sn. In our tests it moved some heavy elements' by next to nothing, and Bi's in Bi₂Se₃ by over half.", "The remaining notes are on the crystal's structure and ground state.", "The gap in r²SCAN is typically 20 to 30% too narrow, by our tests."], "structure": {"cell": {"a": 5.313, "b": 6.561, "c": 8.656, "alpha": 71.74, "beta": 86.82, "gamma": 85.62}, "sites": [["Na", "2i", 0.2311, 0.3471, 0.5024], ["Na", "2i", 0.2538, 0.1327, 0.9092], ["Sn", "2i", 0.2151, 0.7132, 0.7285], ["Si", "2i", 0.2244, 0.6393, 0.1438], ["Si", "2i", 0.3207, 0.939, 0.3362], ["O", "2i", 0.023, 0.4437, 0.739], ["O", "2i", 0.1234, 0.1306, 0.3451], ["O", "2i", 0.1339, 0.7182, 0.9584], ["O", "2i", 0.2775, 0.8749, 0.1687], ["O", "2i", 0.3019, 0.7199, 0.4905], ["O", "2i", 0.3866, 0.9961, 0.6855], ["O", "2i", 0.4776, 0.4911, 0.1922]], "relaxed_in": "r²SCAN", "starting_structure": "a guess, made by putting other elements into another crystal's structure, and relaxing or resizing it with learned potentials"}, "values": {"sites": {"Sn": {"isomer_shift_mm_per_s": -0.19, "quadrupole_splitting_mm_per_s": 0.19, "Vzz_1e21_V_per_m2": -2.17, "asymmetry": 0.53, "Vzz_axis": "at 29° to its shortest bond (to O)"}}}, "ground_state": {"method": "r²SCAN", "program": "dft", "energy_above_hull_meV_per_atom": 0, "magnetic_order": "none"}, "notes_on_the_results": {"notes": ["By Löwdin's projections, Sn's valence shell holds 0.76 s and 1.43 p electrons, of which the p orbital along the axis of Vzz holds 0.48 electrons, and the two across it 0.47 each on average. These counts move charge from anions to cations, so they compare only between sites with like neighbours, and to about 0.03 electron. In our tests an imbalance of under 0.2 electron followed the gradient poorly. In a few test crystals an s electron was worth about +3.6 mm/s of shift, and a p electron −0.4."]}, "run_times": {"this_property": ["r²SCAN single point with electric field gradients (24 atoms, 144 k-points): 19 s on 16 vCPUs (Intel Xeon).", "r²SCAN single point (24 atoms, 144 k-points): 31 s on 16 vCPUs (Intel Xeon).", "Together these used 13 vCPU-minutes."]}}